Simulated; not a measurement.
{"property": "hyperfine couplings of a paramagnetic defect, as ESR and ENDOR would see them", "host": "wurtzite GaN", "formula": "GaN", "defect": "Mn on a site of Ga next to P on a site of N", "symbol": "Mn_Ga–P_N", "charge": 1, "spin_S": "3/2", "method": "Every coupling is calculated by DFT, and not measured, in the plane-wave PAW program VASP 6.6.1 (a patched build), with the tensors as in Szász, Hornos, Marsman and Gali (Phys. Rev. B 88, 075202). Each is under its method's name: the screened hybrid HSE06; DD-PBE0, an unscreened hybrid with a share of 1/ε∞ = 0.184 of exact exchange (with ε∞ from r²SCAN in our DFT code); the meta-GGA r²SCAN; or the GGA PBEsol. With less exact exchange a trapped carrier tends to spread further. The cell has 156 sites, on r²SCAN's lattice from our DFT code, with the Γ point alone, a cutoff of 405 eV and the PAW files Ga_d_GW, Mn_pv, N and P_GW. The starting structure and the spin came from an earlier search over sites, shapes and spins, in r²SCAN and HSE06 in our DFT code. HSE06 relaxed it at that spin, aiming at forces under 0.05 eV/Å. Each method was then made self-consistent at that one structure and spin, from HSE06's orbitals. To show the one k-point's error, which is probably smaller in the hybrids, PBEsol was also run on a 2×2×2 Monkhorst–Pack mesh. The contact term includes VASP's perturbative term for the core's polarisation at Mn and N, which VASP finds with a GGA's potential in every method. It leaves out the frozen core's polarisation at Ga and P. No zero-field splitting is given, since this method can't give one for spins on heavier atoms or on separate anions. The calculation is scalar-relativistic, with no spin–orbit coupling, and so has no g shift and no orbital term. It has no vibrations either. Nuclear spins, moments and abundances are from EasySpin's table, after Stone (IAEA INDC(NDS)-0658 and 0650).", "lab_check": "For transition-metal guests' own nuclei, the method missed its check against 28 measured couplings: HSE06's median error in a coupling's size was 39%, with 8 within 30%. DD-PBE0's was 39%, r²SCAN's 51% and PBEsol's 48%. Even the 16 d³ and d⁵ ions of V to Fe, which have little orbital moment, were all too small in size in HSE06, by 30 to 57%. The 5 d⁷ and d⁸ ions of Co, Ni and Cu, whose orbital term is left out, were all too large, by 15 to 216%. For nuclei other than transition-metal guests' own, the method passed its check against 73 measured couplings of 45 centres: HSE06's median error in a coupling's size was 7%, with 65 within 30%. DD-PBE0's was 7%, r²SCAN's 10% and PBEsol's 19%. HSE06's median error in 16 measured quadrupole couplings' sizes was 8%, and 58 of 71 centres had the point group of their source's model. Signs weren't checked, and many of the measured values were read from abstracts or from others' tables. Another 8 measured centres have no finished calculation.", "known_error": "In tests in HSE06 on a few centres, the largest coupling of the atom with the most spin changed by up to 7% in a cell twice as large (5 centres, in SiC, AlN, Si₃N₄ and HfO₂), by up to 3% with a higher cutoff and finer grids (9 centres), and by under 1% when relaxed further (10). In the first two of those tests, weaker couplings changed by up to 11% and 6%. All of those were at the Γ point. For five more centres in smaller cells of InGaZnO₄, In₂O₃ and ZnO, three of them at a mean-value point, the higher cutoff and finer grids changed none by over 4%. In narrower gaps the spin reaches further, and the errors are larger: for Se⁺ in Si, in PBEsol, 512 sites on a mesh changed the nearest Si's coupling by about 20%, and a weaker one by over a factor of two. Each PAW file was tested on a few small radicals or free ions, against all-electron X2C in PySCF in the same functional, with the coupling's operator by our own code. Each isotope below has VASP's error in a for the worst test with s-like spin, and for the worst with pure p or d spin, whose a comes from polarisation alone, where there was such a test. Those errors are percentages of the all-electron HSE06 value, and a positive one lies on the side away from zero. With p or d spin, much of r²SCAN's and PBEsol's difference from HSE06 in a is this error in the core's treatment, so b and the atoms' spins compare the functionals more fairly. The field gradients weren't tested in that way. Quadrupole couplings of B, Zn, Ga, Ge and In may be somewhat off. Searching 61 defects again, with three times the random moves, found a lower state at 7 of their 183 stable charges (4%).", "definitions": "Couplings are for H = S·A·I, with the state's whole spin S, and include the sign of the isotope's magnetic moment. The isotropic part a is the contact term. The axial part b is half of the dipolar principal value of largest size, so an axial tensor has a + 2b along its axis and a − b across it. At g = 2, 28.0 MHz splits a line by 1 mT. Vzz is the electric field gradient's principal value of largest size, and η is |Vxx − Vyy|/|Vzz|. In the methods other than HSE06, b and Vzz are from the principal values whose axes lie nearest to HSE06's. An atom's spin is the net spin, in electrons, of all the space that is nearer to it than to any other atom, so a vacancy's is shared among its neighbours. The parts by angular momentum are those within its PAW sphere, which misses much of a diffuse orbital and can take in some of a neighbour's. Places are in Å from the defect's middle. They and the axes are in the Cartesian frame of the primitive cell below. A small v is a vacancy.", "notes": ["Spin lies in the d shell of Mn. Except in high-spin d⁵ and octahedral d³, the missing orbital term can change its couplings by up to a factor of three, or even their sign."], "structure_in_HSE06": {"in_words": "One Mn lies 0.47 Å from a 4-fold site of Ga, with 3 N at 1.88 to 1.89 Å and 1 P at 2.21 Å. One P lies on a 4-fold site of N, with 1 Mn at 2.21 Å and 3 Ga at 2.25 to 2.26 Å. Those two atoms are 2.21 Å apart.", "atoms_as_element_x_y_z_spin": ["Mn 0.02 0.02 -1.11 3.18", "P -0.02 -0.02 1.11 -0.18", "N 1.58 -1.02 -1.33 0.01", "N -0.08 1.89 -1.33 0.01", "N -1.60 -0.94 -1.32 -0.09", "Ga -0.04 2.05 2.00 0.01", "Ga 1.76 -1.07 2.00 0.01", "Ga -1.82 -1.05 1.99 0.00"]}, "spin_on_all_atoms_by_element": {"HSE06": {"Ga": 0.09, "Mn": 3.18, "N": -0.08, "P": -0.18}, "DD-PBE0": {"Ga": 0.1, "Mn": 3.04, "N": 0.0, "P": -0.14}, "r²SCAN": {"Ga": 0.12, "Mn": 2.91, "N": 0.08, "P": -0.11}, "PBEsol": {"Ga": 0.14, "Mn": 2.68, "N": 0.23, "P": -0.06}, "PBEsol on the mesh": {"Ga": 0.15, "Mn": 2.68, "N": 0.23, "P": -0.06}}, "isotopes": {"³¹P": {"I": "1/2", "γ/2π_MHz/T": 17.251, "natural_abundance_percent": 100.0, "tests_on_radicals": {"with s-like spin": {"all_electron_a_in_HSE06_MHz": 1159, "VASP's_error_percent": {"HSE06": 2, "r²SCAN": -4, "PBEsol": 3}}, "with pure p spin": {"all_electron_a_in_HSE06_MHz": 131, "VASP's_error_percent": {"HSE06": 14, "r²SCAN": -21, "PBEsol": 31}}, "VASP's_error_in_b_in_HSE06_percent": -1}}, "⁵⁵Mn": {"I": "5/2", "γ/2π_MHz/T": 10.529, "Q_barn": 0.33, "natural_abundance_percent": 100.0, "tests_on_radicals": {"with pure d spin": {"all_electron_a_in_HSE06_MHz": -291, "VASP's_error_percent": {"HSE06": -9, "r²SCAN": 13, "PBEsol": 0}}}}, "⁶⁹Ga": {"I": "3/2", "γ/2π_MHz/T": 10.248, "Q_barn": 0.171, "natural_abundance_percent": 60.108, "tests_on_radicals": {"with s-like spin": {"all_electron_a_in_HSE06_MHz": 1783, "VASP's_error_percent": {"HSE06": -1, "r²SCAN": -3, "PBEsol": 0}}, "with pure p spin": {"all_electron_a_in_HSE06_MHz": -310, "VASP's_error_percent": {"HSE06": 22, "r²SCAN": 31, "PBEsol": 5}}, "VASP's_error_in_b_in_HSE06_percent": -2}}, "¹⁴N": {"I": "1", "γ/2π_MHz/T": 3.078, "Q_barn": 0.02044, "natural_abundance_percent": 99.632, "tests_on_radicals": {"with s-like spin": {"all_electron_a_in_HSE06_MHz": 127, "VASP's_error_percent": {"HSE06": 2, "r²SCAN": 13, "PBEsol": 5}}, "with pure p spin": {"all_electron_a_in_HSE06_MHz": 26.2, "VASP's_error_percent": {"HSE06": 6, "r²SCAN": 67, "PBEsol": 22}}, "VASP's_error_in_b_in_HSE06_percent": 3}}}, "about_the_shells": "No symmetry was imposed on the runs. The approximate point group has those of the crystal's operations that keep the nearby atoms within 0.07 Å (0.2 Å in a flexible network, if its bonds match), and the main spins and their couplings within 15%, in HSE06 or on a mesh if one was run. Spins and tensors are averaged over it, since the supercell and its k-point often have less symmetry than the defect. Where they split like nuclei by more than that, the group found is too low. A shell is the nuclei of one element that lie about as far from the defect's middle and whose principal values match within about 5% of the largest, by symmetry or by chance. Its values are their mean, and its place, neighbours and axis are those of one of them. Only the defect's own atoms, those with the most spin and the most strongly coupled are given, and none that lies nearly as close to the defect's image in the next cell. The values are for one frozen structure, whose spin can be gathered on fewer atoms than ESR finds. A real centre that hops or tunnels between like distortions shows their average, and one on another of the host's sites may differ.", "approximate_point_group": "Cs", "shells": [{"nucleus": "³¹P", "count": 1, "role": "the defect's own", "place_Å": "-0.02 -0.02 1.11", "from_the_nearest_atom_with_the_most_spin_Å": 2.21, "neighbours": "1 Mn at 2.21 Å and 3 Ga at 2.25 to 2.26 Å", "spin_on_each_atom": {"HSE06": -0.178, "DD-PBE0": -0.142, "r²SCAN": -0.106, "PBEsol": -0.056, "PBEsol on the mesh": -0.055}, "spin_in_its_sphere_in_HSE06": {"s": -0.01, "p": -0.127, "d": 0.01}, "isotropic_a_MHz": {"HSE06": -53.9, "DD-PBE0": -46.2, "r²SCAN": -41.7, "PBEsol": -34.1, "PBEsol on the mesh": -33.8}, "axial_b_MHz": {"HSE06": -24.0, "DD-PBE0": -20.0, "r²SCAN": -15.4, "PBEsol": -12.6, "PBEsol on the mesh": -12.6}, "principal_values_in_HSE06_MHz": [-102, -32.5, -27.4], "axis_of_b_in_HSE06": "0.05 0.03 1.00"}, {"nucleus": "⁵⁵Mn", "count": 1, "role": "the defect's own and the one with the most spin in HSE06", "place_Å": "0.02 0.02 -1.11", "neighbours": "3 N at 1.88 to 1.89 Å and 1 P at 2.21 Å", "spin_on_each_atom": {"HSE06": 3.176, "DD-PBE0": 3.043, "r²SCAN": 2.909, "PBEsol": 2.684, "PBEsol on the mesh": 2.679}, "spin_in_its_sphere_in_HSE06": {"s": 0.026, "p": 0.028, "d": 3.065}, "isotropic_a_MHz": {"HSE06": -67.4, "DD-PBE0": -70.4, "r²SCAN": -44.1, "PBEsol": -71.4, "PBEsol on the mesh": -71.1}, "core's_part_of_a_in_HSE06_MHz": -259, "axial_b_MHz": {"HSE06": -8.86, "DD-PBE0": -8.91, "r²SCAN": -8.45, "PBEsol": -8.81, "PBEsol on the mesh": -8.8}, "principal_values_in_HSE06_MHz": [-85.1, -61.5, -55.6], "axis_of_b_in_HSE06": "0.72 0.42 0.55", "quadrupole_coupling_eQVzz/h_MHz": {"HSE06": -76.3, "DD-PBE0": -76.4, "r²SCAN": -77.3, "PBEsol": -75.0, "PBEsol on the mesh": -74.8}, "η_in_HSE06": 0.69}, {"nucleus": "⁶⁹Ga", "count": 2, "place_Å": "-1.61 -2.80 -0.64", "from_the_nearest_atom_with_the_most_spin_Å": 3.28, "neighbours": "4 N at 1.93 to 1.98 Å", "spin_on_each_atom": {"HSE06": 0.01, "DD-PBE0": 0.011, "r²SCAN": 0.012, "PBEsol": 0.013, "PBEsol on the mesh": 0.014}, "spin_in_its_sphere_in_HSE06": {"s": 0.005, "p": 0.007}, "isotropic_a_MHz": {"HSE06": 28.8, "DD-PBE0": 29.2, "r²SCAN": 33.3, "PBEsol": 35.7, "PBEsol on the mesh": 38.0}, "axial_b_MHz": {"HSE06": 1.68, "DD-PBE0": 1.77, "r²SCAN": 1.87, "PBEsol": 2.04, "PBEsol on the mesh": 2.01}, "principal_values_in_HSE06_MHz": [32.2, 27.2, 27.0], "axis_of_b_in_HSE06": "0.13 0.94 -0.33", "quadrupole_coupling_eQVzz/h_MHz": {"HSE06": 10.5, "DD-PBE0": 10.4, "r²SCAN": 9.9, "PBEsol": 9.67, "PBEsol on the mesh": 9.64}, "η_in_HSE06": 0.59}, {"nucleus": "⁶⁹Ga", "count": 2, "place_Å": "1.58 -2.84 -0.63", "from_the_nearest_atom_with_the_most_spin_Å": 3.29, "neighbours": "4 N at 1.93 to 1.95 Å", "spin_on_each_atom": {"HSE06": 0.011, "DD-PBE0": 0.012, "r²SCAN": 0.012, "PBEsol": 0.014, "PBEsol on the mesh": 0.014}, "spin_in_its_sphere_in_HSE06": {"s": 0.004, "p": 0.006, "d": 0.002}, "isotropic_a_MHz": {"HSE06": 21.3, "DD-PBE0": 21.9, "r²SCAN": 24.3, "PBEsol": 26.3, "PBEsol on the mesh": 27.9}, "axial_b_MHz": {"HSE06": 1.6, "DD-PBE0": 1.66, "r²SCAN": 1.72, "PBEsol": 1.79, "PBEsol on the mesh": 1.78}, "principal_values_in_HSE06_MHz": [24.5, 20.1, 19.4], "axis_of_b_in_HSE06": "0.05 0.93 -0.38", "quadrupole_coupling_eQVzz/h_MHz": {"HSE06": 6.74, "DD-PBE0": 6.83, "r²SCAN": 6.67, "PBEsol": 6.78, "PBEsol on the mesh": 6.75}, "η_in_HSE06": 0.84}, {"nucleus": "⁶⁹Ga", "count": 1, "place_Å": "-1.64 -0.96 -3.31", "from_the_nearest_atom_with_the_most_spin_Å": 2.92, "neighbours": "4 N at 1.92 to 1.99 Å", "spin_on_each_atom": {"HSE06": 0.004, "DD-PBE0": 0.004, "r²SCAN": 0.005, "PBEsol": 0.007, "PBEsol on the mesh": 0.007}, "spin_in_its_sphere_in_HSE06": {"s": 0.003, "p": 0.003}, "isotropic_a_MHz": {"HSE06": 19.0, "DD-PBE0": 19.0, "r²SCAN": 20.7, "PBEsol": 21.1, "PBEsol on the mesh": 19.8}, "axial_b_MHz": {"HSE06": 1.08, "DD-PBE0": 1.14, "r²SCAN": 1.19, "PBEsol": 1.4, "PBEsol on the mesh": 1.44}, "principal_values_in_HSE06_MHz": [21.2, 18.0, 17.9], "axis_of_b_in_HSE06": "0.39 0.23 0.89", "quadrupole_coupling_eQVzz/h_MHz": {"HSE06": 18.2, "DD-PBE0": 18.0, "r²SCAN": 17.4, "PBEsol": 17.0, "PBEsol on the mesh": 17.1}, "η_in_HSE06": 0.5}, {"nucleus": "⁶⁹Ga", "count": 2, "place_Å": "1.60 -0.98 -3.30", "from_the_nearest_atom_with_the_most_spin_Å": 2.89, "neighbours": "4 N at 1.92 to 1.98 Å", "spin_on_each_atom": {"HSE06": 0.005, "DD-PBE0": 0.005, "r²SCAN": 0.006, "PBEsol": 0.009, "PBEsol on the mesh": 0.009}, "spin_in_its_sphere_in_HSE06": {"s": 0.002, "p": 0.002, "d": 0.002}, "isotropic_a_MHz": {"HSE06": 14.4, "DD-PBE0": 14.8, "r²SCAN": 16.0, "PBEsol": 17.5, "PBEsol on the mesh": 17.2}, "axial_b_MHz": {"HSE06": 1.08, "DD-PBE0": 1.16, "r²SCAN": 1.18, "PBEsol": 1.43, "PBEsol on the mesh": 1.45}, "principal_values_in_HSE06_MHz": [16.5, 13.7, 12.9], "axis_of_b_in_HSE06": "-0.28 0.18 0.94", "quadrupole_coupling_eQVzz/h_MHz": {"HSE06": 15.3, "DD-PBE0": 15.3, "r²SCAN": 15.0, "PBEsol": 14.8, "PBEsol on the mesh": 14.8}, "η_in_HSE06": 0.92}, {"nucleus": "⁶⁹Ga", "count": 2, "place_Å": "1.76 -1.07 2.00", "from_the_nearest_atom_with_the_most_spin_Å": 3.72, "neighbours": "3 N at 1.92 to 1.93 Å and 1 P at 2.25 Å", "spin_on_each_atom": {"HSE06": 0.006, "DD-PBE0": 0.008, "r²SCAN": 0.012, "PBEsol": 0.014, "PBEsol on the mesh": 0.014}, "spin_in_its_sphere_in_HSE06": {"s": 0.002, "p": 0.006, "d": -0.001}, "isotropic_a_MHz": {"HSE06": 12.8, "DD-PBE0": 12.7, "r²SCAN": 15.3, "PBEsol": 14.7, "PBEsol on the mesh": 15.4}, "axial_b_MHz": {"HSE06": 1.33, "DD-PBE0": 1.55, "r²SCAN": 1.96, "PBEsol": 2.3, "PBEsol on the mesh": 2.25}, "principal_values_in_HSE06_MHz": [15.4, 11.4, 11.4], "axis_of_b_in_HSE06": "0.71 -0.42 0.56", "quadrupole_coupling_eQVzz/h_MHz": {"HSE06": 12.3, "DD-PBE0": 12.0, "r²SCAN": 10.7, "PBEsol": 11.3, "PBEsol on the mesh": 11.3}, "η_in_HSE06": 0.48}, {"nucleus": "¹⁴N", "count": 1, "place_Å": "-1.60 -0.94 -1.32", "from_the_nearest_atom_with_the_most_spin_Å": 1.89, "neighbours": "1 Mn at 1.89 Å and 3 Ga at 1.98 to 1.99 Å", "spin_on_each_atom": {"HSE06": -0.092, "DD-PBE0": -0.06, "r²SCAN": -0.028, "PBEsol": 0.014, "PBEsol on the mesh": 0.012}, "spin_in_its_sphere_in_HSE06": {"s": -0.007, "p": -0.082}, "isotropic_a_MHz": {"HSE06": -4.58, "DD-PBE0": -3.71, "r²SCAN": -2.18, "PBEsol": -2.22, "PBEsol on the mesh": -2.24}, "core's_part_of_a_in_HSE06_MHz": 1.9, "axial_b_MHz": {"HSE06": -2.73, "DD-PBE0": -2.35, "r²SCAN": -1.97, "PBEsol": -1.51, "PBEsol on the mesh": -1.5}, "principal_values_in_HSE06_MHz": [-10.0, -2.07, -1.62], "axis_of_b_in_HSE06": "0.81 0.47 0.35", "quadrupole_coupling_eQVzz/h_MHz": {"HSE06": 1.14, "DD-PBE0": 1.03, "r²SCAN": 0.91, "PBEsol": 0.69, "PBEsol on the mesh": 0.69}, "η_in_HSE06": 0.37}], "agreement_between_methods": {"about": "Each is against HSE06. The overlap is 1 − Σ|s − s′|/Σ(|s| + |s′|) over all atoms, and is 1 where their spins are the same. The counts and the mean are over the shells above that have a principal value of 5 MHz or more in HSE06, and the mean is of the changes' sizes, in the principal value whose axis lies nearest to that of HSE06's largest.", "DD-PBE0": {"overlap_of_the_atoms'_spins": 0.96, "shells_with_the_same_sign_of_a": "8 of 8", "same_strongest_shell": false, "mean_change_in_the_largest_principal_value_percent": 6}, "r²SCAN": {"overlap_of_the_atoms'_spins": 0.92, "shells_with_the_same_sign_of_a": "8 of 8", "same_strongest_shell": true, "mean_change_in_the_largest_principal_value_percent": 21}, "PBEsol": {"overlap_of_the_atoms'_spins": 0.85, "shells_with_the_same_sign_of_a": "8 of 8", "same_strongest_shell": false, "mean_change_in_the_largest_principal_value_percent": 25}}, "host_crystal": {"space_group": "P6_3mc", "primitive_cell_Å": ["3.1839 0.0000 0.0000", "-1.5920 2.7574 0.0000", "0.0000 0.0000 5.1846"], "supercell_matrix": [[3, -1, 1], [-2, -3, 2], [1, -2, -2]], "nearest_image_Å": 12.6}, "run_times": ["a rough start in PBEsol or PBEsol+U, an HSE06 relaxation, and the couplings in HSE06 and then in the three other methods, and in PBEsol on a mesh, in VASP (156 atoms): 16,176 s on 32 vCPUs (AMD EPYC)."]}